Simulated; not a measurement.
{"formula": "Ba2Al3Ge", "space_group": "Pmm2", "property": "electric field gradients and quadrupole couplings", "method": {"name": "r²SCAN", "program": "dft", "known_error": "In our tests on 74 crystals, 83 quadrupole couplings of various elements lay typically 10% from the measured ones, and within 25% four times in five, though small ones can be far off."}, "notes": ["The gradients are for atoms at rest. Vzz is the tensor's principal value of largest size. A coupling is the size of eQVzz/h, for the isotope's tabulated quadrupole moment Q (Stone, IAEA, INDC(NDS)-0833, 2021). A site's number counts its element's sites in the structure's order."], "caution": "Some of these results are doubtful; see the notes after them.", "values": {"sites": {"Ba1": {"Vzz_1e21_V_per_m2": -2.13, "asymmetry": 0.65, "isotope": "137Ba", "quadrupole_coupling_size_MHz": 12.1, "highest_NQR_line_MHz": 6.48}, "Ba2": {"Vzz_1e21_V_per_m2": 1.42, "asymmetry": 0.22, "isotope": "137Ba", "quadrupole_coupling_size_MHz": 8.08, "highest_NQR_line_MHz": 4.07}, "Al1": {"Vzz_1e21_V_per_m2": -1.05, "asymmetry": 0.14, "Vzz_axis": "along c (towards a neighbouring Al)", "isotope": "27Al", "quadrupole_coupling_size_MHz": 3.73, "highest_NQR_line_MHz": 1.11}, "Al2": {"Vzz_1e21_V_per_m2": 2.02, "asymmetry": 0.36, "Vzz_axis": "along b", "isotope": "27Al", "quadrupole_coupling_size_MHz": 7.14, "highest_NQR_line_MHz": 2.09}, "Al3": {"Vzz_1e21_V_per_m2": -1.94, "asymmetry": 0.94, "Vzz_axis": "along a", "isotope": "27Al", "quadrupole_coupling_size_MHz": 6.87, "highest_NQR_line_MHz": 1.83}, "Ge": {"Vzz_1e21_V_per_m2": 1.83, "asymmetry": 0.31, "isotope": "73Ge", "quadrupole_coupling_size_MHz": 8.65, "highest_NQR_line_MHz": 1.43}}}, "structure": {"cell": {"a": 4.486, "b": 5.196, "c": 7.754}, "sites": [["Ba", "1a", 0, 0, 0], ["Ba", "1c", 0.5, 0, 0.4894], ["Al", "1b", 0, 0.5, 0.3268], ["Al", "1b", 0, 0.5, 0.6645], ["Al", "1d", 0.5, 0.5, 0.83], ["Ge", "1d", 0.5, 0.5, 0.1589]], "relaxed_in": "r²SCAN", "starting_structure": "a calculated one from the Alexandria database"}, "ground_state": {"method": "r²SCAN", "program": "dft", "energy_above_hull_meV_per_atom": 28, "magnetic_order": "none"}, "notes_on_the_results": {"notes": ["By Löwdin's projections, Al1's p orbital along the axis of Vzz holds 0.73 electrons, and the two across it 0.72 each on average; Al2's p orbital along the axis of Vzz holds 0.77 electrons, and the two across it 0.79 each on average; Al3's p orbital along the axis of Vzz holds 0.80 electrons, and the two across it 0.73 each on average. These counts move charge from anions to cations, so they compare only between sites with like neighbours, and to about 0.03 electron. In our tests an imbalance of under 0.2 electron followed the gradient poorly.", "At Ba1, Ba2 and Ge, a coarser mesh of k-points may change the gradient by up to a quarter, or by 0.04 × 10²¹ V/m² where it is small.", "Where the asymmetry is near 1, Vzz's sign and axis say little."]}, "run_times": {"this_property": ["r²SCAN single point with electric field gradients (6 atoms, 2,288 k-points): 18 s on 16 vCPUs (AMD EPYC).", "r²SCAN single point with electric field gradients (6 atoms, 1,008 k-points): 26 s on 4 vCPUs (AMD EPYC).", "r²SCAN single point (6 atoms, 490 k-points): 20 s on 4 vCPUs (AMD EPYC).", "Together these used 7.9 vCPU-minutes."]}}